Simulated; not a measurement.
{"formula": "CuAlTeS", "space_group": "I2_12_12_1", "property": "Bader charges", "method": {"name": "r²SCAN, with Bader's analysis of the density", "program": "our DFT code", "known_error": "In our tests on over 100 crystals, our DFT code's and VASP's mean charges of an element differed by 0.01 e in the median, and by about 0.3 e at most, in perchlorates, where our DFT code's match a calculation with all the electrons."}, "notes": ["A Bader charge is not an oxidation state: in a salt it's usually smaller, and in an alloy it also counts how the atoms share the space.", "Our own script averages the atoms' charges, and gives any maximum of the density on a bond between two like atoms of a non-metal or metalloid to those atoms.", "The values leave out spin–orbit coupling.", "The remaining notes are on the crystal's structure and ground state.", "r²SCAN puts Cu's and Ag's filled d levels too high, so such a compound's gap is typically 0.6 to 1.1 eV too narrow, and can close."], "structure": {"cell": {"a": 5.676, "b": 5.689, "c": 11.198}, "sites": [["Cu", "4c", 0, 0.25, 0.1009], ["Al", "4c", 0, 0.25, 0.6105], ["Te", "4a", 0.2376, 0, 0.25], ["S", "4b", 0.25, 0.5139, 0]], "relaxed_in": "r²SCAN", "starting_structure": "a calculated one from the Open Quantum Materials Database"}, "values": {"mean_charges_e": {"Cu": 0.39, "Al": 2.18, "Te": -1.14, "S": -1.43}, "mean_basin_volumes_Å3": {"Cu": 15.4, "Al": 6.7, "Te": 39.3, "S": 29.0}}, "ground_state": {"method": "r²SCAN", "program": "our DFT code", "energy_above_hull_meV_per_atom": 71, "magnetic_order": "none"}, "run_times": {"this_property": ["Our DFT code, r²SCAN single point with Bader charges (8 atoms, 200 k-points): 20 s on 4 vCPUs (AMD EPYC)."]}}